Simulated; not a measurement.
{"series": "Selective deposition: a molecule's loss from a layer of iPrOH [isopropanol] on each surface, by H₂ [hydrogen]", "what_changes": "the surface", "about": "These values are gathered from the members' own records, and the series may have further members that aren't given here. A pair of members is compared in the methods that have both. The methods disagree on it if two put it in opposite orders, each by more than any stated margin, and it's otherwise too close to tell if one is within that margin. Signs are counted likewise. A percentage is null where the mean size is within the margin. Agreement between methods doesn't show that they're right.", "quantities": [{"quantity": "the energy of the fastest reaction's top, from the reactants, in eV", "methods_and_checks": ["Each member is the first loss from one small, full layer, of a molecule from its better-held half (or of the nearest pairs, for a disulfide). A molecule's going back as it came is left out of the losses by heat. Which sorts were searched depends on what lies near those molecules, such as a proton of the face's, so a difference between members may be their packings' doing. A lower path, or another reaction altogether, may exist. Plane-wave PAW DFT on slabs in the DFT code. Learned potentials proposed the structures, r²SCAN+rVV10 converged them, and any other method is a single point on those. Energies have no zero-point terms. The fastest of the searched reactions is taken for each member, by transition-state theory at 250 °C and 10 Pa, so its sort can change along the series. No rate can exceed the gas's collisions with a site. A star marks what is bound to the surface, and an amorphous face is one small patch, whose sites may not be typical. A product can fall back until its by-product leaves, or until a further step uses it up, which is assumed to take a second. An H atom that splits off an arriving molecule on a metal is assumed not to return. This method's transition states missed our check against measurements: r²SCAN+rVV10 put 18 of 19, mostly of small molecules on silicon and metals, lower against the gas than experiments do, and was off by 0.38 eV on average (76% of their mean size, or 3.7 decades in a rate at 250 °C), and rev-vdW-DF2 by 0.30 eV (59%). A second check judged r²SCAN+rVV10's mean errors by pass marks that we fixed beforehand. Its measurements are mostly of small molecules, and its desorptions mostly of weakly bound ones, near 200 K. The 55 free-energy barriers to desorption from metals were 22% off, mostly too high, which passes, but is no better than guessing one value for all (rev-vdW-DF2 was 30% off, mostly too low, and misses). Without Au and Ag r²SCAN+rVV10's error is 32%, which would miss. The 31 on bare oxides and graphite were 18% off, which passes (rev-vdW-DF2 was 29% off, and misses). The 20 prefactors of desorption were 1.5 decades off, mostly too high, which only just passes, but is no better than guessing one value for all. The 16 free-energy barriers to a first reaction on metals were 26% off, mostly too low, which misses (rev-vdW-DF2 was 26% off, mostly too low, and misses). The 14 free-energy barriers to a layer's decomposition on metals were 51% off, mostly too high, which misses, and is no better than guessing one value for all (rev-vdW-DF2 was 50% off, and misses). The worst was four times too high, in a perfect layer that left its fragments no free site, and 3 more layers gave no value. The 10 chances that a precursor reacts at a collision were 4.2 decades off, too high in 8, which misses, and is no better than guessing one value for all (rev-vdW-DF2 was 4.0 decades off, too high in 8, and misses). About half of those references are our estimates from the dose that saturates a face, whereas the calculation is for its best site. The 12 chances that H₂ or CH₄ reacts at a collision with a metal were 1.6 decades off, too high in 12, which passes (rev-vdW-DF2 was 1.0 decades off, too high in 10, and passes). The 43 full layers' densities were 27% off, which misses. On metals the outcome was right for 42 of 43 molecules that react on heating, and 18 of 27 that leave whole, which misses. Another 5 of its slowest cases hadn't ended. No rate was checked for a precursor of Mo, Ru or Hf, on a native oxide, or for any precursor on a layer. These are calculated steps on ideal slabs, and no forecast of whether or where a film grows, even where the methods agree. A rule that we built on such steps called 22 of 50 published cases of selective deposition rightly (44%), where always saying “no selectivity” gets 25."], "members": [{"member": "amorphous Al₂O₃ with 7.2 OH per nm²", "note": "C₃H₇O* + H₂ → iPrOH + H*. In r²SCAN+rVV10 its products lie 0.89 eV above that top, which can matter more to its rate.", "r²SCAN+rVV10": 1.51, "rev-vdW-DF2": 1.52, "optB88-vdW": 1.55, "HSE06-D3(BJ)": 1.47, "ωB97M-V": 1.68}, {"member": "bare Cu(111)", "note": "C₃H₇O* + H₂ → iPrOH + H*. Its cell is the wider one. ", "r²SCAN+rVV10": 0.46, "rev-vdW-DF2": 0.48, "optB88-vdW": 0.54}, {"member": "bare Mo(110)", "note": "C₃H₇O* + H₂ → iPrOH + H*. One of its bonds parts where no saddle was located, so its saddle is that of another stage. In r²SCAN+rVV10 its products lie 0.39 eV above that top, which can matter more to its rate. Its cell is the wider one. The layer is crowded, in that its weakest molecule gains 0.5 eV less than a lone one in r²SCAN+rVV10. Any one molecule's loss can relieve that, so a fast loss may only thin the layer. ", "r²SCAN+rVV10": 0.38, "rev-vdW-DF2": 0.45, "optB88-vdW": 0.56}, {"member": "bare TiN(100)", "note": "C₃H₇O* + H₂ → iPrOH + H*. In r²SCAN+rVV10 its products lie 1.04 eV above that top, which can matter more to its rate. Its cell is the wider one.", "r²SCAN+rVV10": 0.69, "rev-vdW-DF2": 0.66, "optB88-vdW": 0.71}, {"member": "bare W(110)", "note": "C₃H₇O* + H₂ → iPrOH + H*. One of its bonds parts where no saddle was located, so its saddle is that of another stage. In r²SCAN+rVV10 its products lie 0.42 eV above that top, which can matter more to its rate. Its cell is the wider one. The layer is crowded, in that its weakest molecule gains 0.8 eV less than a lone one in r²SCAN+rVV10. Any one molecule's loss can relieve that, so a fast loss may only thin the layer. ", "r²SCAN+rVV10": 0.3, "rev-vdW-DF2": 0.4, "optB88-vdW": 0.52}], "agreement": {"margin": 0.03, "all methods": {"on_each_member's_sign": {"agree": 5, "disagree": 0}, "on_each_pair's_order": {"agree": 8, "disagree": 0, "too_close_to_tell": 2}}, "rev-vdW-DF2 against r²SCAN+rVV10": {"on_each_member's_sign": {"agree": 5, "disagree": 0}, "on_each_pair's_order": {"agree": 9, "disagree": 0, "too_close_to_tell": 1}, "mean_difference": 0.034, "mean_absolute_difference_as_percent_of_the_mean_size": 6.9, "mean_absolute_difference_in_changes_between_members_as_percent_of_their_mean_size": 11.7}, "optB88-vdW against r²SCAN+rVV10": {"on_each_member's_sign": {"agree": 5, "disagree": 0}, "on_each_pair's_order": {"agree": 8, "disagree": 0, "too_close_to_tell": 2}, "mean_difference": 0.108, "mean_absolute_difference_as_percent_of_the_mean_size": 16.2, "mean_absolute_difference_in_changes_between_members_as_percent_of_their_mean_size": 19.8}}}, {"quantity": "the fastest reaction's barrier from the bound molecule, in eV", "methods_and_checks": ["Each member is the first loss from one small, full layer, of a molecule from its better-held half (or of the nearest pairs, for a disulfide). A molecule's going back as it came is left out of the losses by heat. Which sorts were searched depends on what lies near those molecules, such as a proton of the face's, so a difference between members may be their packings' doing. A lower path, or another reaction altogether, may exist. Plane-wave PAW DFT on slabs in the DFT code. Learned potentials proposed the structures, r²SCAN+rVV10 converged them, and any other method is a single point on those. Energies have no zero-point terms. The fastest of the searched reactions is taken for each member, by transition-state theory at 250 °C and 10 Pa, so its sort can change along the series. No rate can exceed the gas's collisions with a site. A star marks what is bound to the surface, and an amorphous face is one small patch, whose sites may not be typical. A product can fall back until its by-product leaves, or until a further step uses it up, which is assumed to take a second. An H atom that splits off an arriving molecule on a metal is assumed not to return. This method's transition states missed our check against measurements: r²SCAN+rVV10 put 18 of 19, mostly of small molecules on silicon and metals, lower against the gas than experiments do, and was off by 0.38 eV on average (76% of their mean size, or 3.7 decades in a rate at 250 °C), and rev-vdW-DF2 by 0.30 eV (59%). A second check judged r²SCAN+rVV10's mean errors by pass marks that we fixed beforehand. Its measurements are mostly of small molecules, and its desorptions mostly of weakly bound ones, near 200 K. The 55 free-energy barriers to desorption from metals were 22% off, mostly too high, which passes, but is no better than guessing one value for all (rev-vdW-DF2 was 30% off, mostly too low, and misses). Without Au and Ag r²SCAN+rVV10's error is 32%, which would miss. The 31 on bare oxides and graphite were 18% off, which passes (rev-vdW-DF2 was 29% off, and misses). The 20 prefactors of desorption were 1.5 decades off, mostly too high, which only just passes, but is no better than guessing one value for all. The 16 free-energy barriers to a first reaction on metals were 26% off, mostly too low, which misses (rev-vdW-DF2 was 26% off, mostly too low, and misses). The 14 free-energy barriers to a layer's decomposition on metals were 51% off, mostly too high, which misses, and is no better than guessing one value for all (rev-vdW-DF2 was 50% off, and misses). The worst was four times too high, in a perfect layer that left its fragments no free site, and 3 more layers gave no value. The 10 chances that a precursor reacts at a collision were 4.2 decades off, too high in 8, which misses, and is no better than guessing one value for all (rev-vdW-DF2 was 4.0 decades off, too high in 8, and misses). About half of those references are our estimates from the dose that saturates a face, whereas the calculation is for its best site. The 12 chances that H₂ or CH₄ reacts at a collision with a metal were 1.6 decades off, too high in 12, which passes (rev-vdW-DF2 was 1.0 decades off, too high in 10, and passes). The 43 full layers' densities were 27% off, which misses. On metals the outcome was right for 42 of 43 molecules that react on heating, and 18 of 27 that leave whole, which misses. Another 5 of its slowest cases hadn't ended. No rate was checked for a precursor of Mo, Ru or Hf, on a native oxide, or for any precursor on a layer. These are calculated steps on ideal slabs, and no forecast of whether or where a film grows, even where the methods agree. A rule that we built on such steps called 22 of 50 published cases of selective deposition rightly (44%), where always saying “no selectivity” gets 25."], "members": [{"member": "amorphous Al₂O₃ with 7.2 OH per nm²", "note": "C₃H₇O* + H₂ → iPrOH + H*. In r²SCAN+rVV10 its products lie 0.89 eV above that top, which can matter more to its rate.", "r²SCAN+rVV10": 1.63, "rev-vdW-DF2": 1.6, "optB88-vdW": 1.68, "HSE06-D3(BJ)": 1.58, "ωB97M-V": 1.84}, {"member": "bare Cu(111)", "note": "C₃H₇O* + H₂ → iPrOH + H*. Its cell is the wider one. ", "r²SCAN+rVV10": 0.53, "rev-vdW-DF2": 0.55, "optB88-vdW": 0.63}, {"member": "bare Mo(110)", "note": "C₃H₇O* + H₂ → iPrOH + H*. One of its bonds parts where no saddle was located, so its saddle is that of another stage. In r²SCAN+rVV10 its products lie 0.39 eV above that top, which can matter more to its rate. Its cell is the wider one. The layer is crowded, in that its weakest molecule gains 0.5 eV less than a lone one in r²SCAN+rVV10. Any one molecule's loss can relieve that, so a fast loss may only thin the layer. ", "r²SCAN+rVV10": 0.41, "rev-vdW-DF2": 0.5, "optB88-vdW": 0.62}], "agreement": {"margin": 0.03, "all methods": {"on_each_member's_sign": {"agree": 3, "disagree": 0}, "on_each_pair's_order": {"agree": 2, "disagree": 0, "too_close_to_tell": 1}}, "rev-vdW-DF2 against r²SCAN+rVV10": {"on_each_member's_sign": {"agree": 3, "disagree": 0}, "on_each_pair's_order": {"agree": 3, "disagree": 0}, "mean_difference": 0.0267, "mean_absolute_difference_as_percent_of_the_mean_size": 5.4, "mean_absolute_difference_in_changes_between_members_as_percent_of_their_mean_size": 9.8}, "optB88-vdW against r²SCAN+rVV10": {"on_each_member's_sign": {"agree": 3, "disagree": 0}, "on_each_pair's_order": {"agree": 2, "disagree": 0, "too_close_to_tell": 1}, "mean_difference": 0.12, "mean_absolute_difference_as_percent_of_the_mean_size": 14.0, "mean_absolute_difference_in_changes_between_members_as_percent_of_their_mean_size": 13.1}}}, {"quantity": "the fastest reaction's effective free-energy barrier G at 250 °C and 10 Pa, in eV, such that its rate for a site is (kT/h) exp(−G/kT)", "methods_and_checks": ["Each member is the first loss from one small, full layer, of a molecule from its better-held half (or of the nearest pairs, for a disulfide). A molecule's going back as it came is left out of the losses by heat. Which sorts were searched depends on what lies near those molecules, such as a proton of the face's, so a difference between members may be their packings' doing. A lower path, or another reaction altogether, may exist. Plane-wave PAW DFT on slabs in the DFT code. Learned potentials proposed the structures, r²SCAN+rVV10 converged them, and any other method is a single point on those. Energies have no zero-point terms. The fastest of the searched reactions is taken for each member, by transition-state theory at 250 °C and 10 Pa, so its sort can change along the series. No rate can exceed the gas's collisions with a site. A star marks what is bound to the surface, and an amorphous face is one small patch, whose sites may not be typical. A product can fall back until its by-product leaves, or until a further step uses it up, which is assumed to take a second. An H atom that splits off an arriving molecule on a metal is assumed not to return. This method's transition states missed our check against measurements: r²SCAN+rVV10 put 18 of 19, mostly of small molecules on silicon and metals, lower against the gas than experiments do, and was off by 0.38 eV on average (76% of their mean size, or 3.7 decades in a rate at 250 °C), and rev-vdW-DF2 by 0.30 eV (59%). A second check judged r²SCAN+rVV10's mean errors by pass marks that we fixed beforehand. Its measurements are mostly of small molecules, and its desorptions mostly of weakly bound ones, near 200 K. The 55 free-energy barriers to desorption from metals were 22% off, mostly too high, which passes, but is no better than guessing one value for all (rev-vdW-DF2 was 30% off, mostly too low, and misses). Without Au and Ag r²SCAN+rVV10's error is 32%, which would miss. The 31 on bare oxides and graphite were 18% off, which passes (rev-vdW-DF2 was 29% off, and misses). The 20 prefactors of desorption were 1.5 decades off, mostly too high, which only just passes, but is no better than guessing one value for all. The 16 free-energy barriers to a first reaction on metals were 26% off, mostly too low, which misses (rev-vdW-DF2 was 26% off, mostly too low, and misses). The 14 free-energy barriers to a layer's decomposition on metals were 51% off, mostly too high, which misses, and is no better than guessing one value for all (rev-vdW-DF2 was 50% off, and misses). The worst was four times too high, in a perfect layer that left its fragments no free site, and 3 more layers gave no value. The 10 chances that a precursor reacts at a collision were 4.2 decades off, too high in 8, which misses, and is no better than guessing one value for all (rev-vdW-DF2 was 4.0 decades off, too high in 8, and misses). About half of those references are our estimates from the dose that saturates a face, whereas the calculation is for its best site. The 12 chances that H₂ or CH₄ reacts at a collision with a metal were 1.6 decades off, too high in 12, which passes (rev-vdW-DF2 was 1.0 decades off, too high in 10, and passes). The 43 full layers' densities were 27% off, which misses. On metals the outcome was right for 42 of 43 molecules that react on heating, and 18 of 27 that leave whole, which misses. Another 5 of its slowest cases hadn't ended. No rate was checked for a precursor of Mo, Ru or Hf, on a native oxide, or for any precursor on a layer. These are calculated steps on ideal slabs, and no forecast of whether or where a film grows, even where the methods agree. A rule that we built on such steps called 22 of 50 published cases of selective deposition rightly (44%), where always saying “no selectivity” gets 25."], "members": [{"member": "amorphous Al₂O₃ with 7.2 OH per nm²", "note": "C₃H₇O* + H₂ → iPrOH + H*. In r²SCAN+rVV10 its products lie 0.89 eV above that top, which can matter more to its rate. In r²SCAN+rVV10 that rate is 10^-15.8 s⁻¹.", "r²SCAN+rVV10": 2.99, "rev-vdW-DF2": 2.86, "optB88-vdW": 3.11, "HSE06-D3(BJ)": 2.88, "ωB97M-V": 3.05}, {"member": "bare Cu(111)", "note": "C₃H₇O* + H₂ → iPrOH + H*. In r²SCAN+rVV10 that rate is 10^-1.8 s⁻¹. Its cell is the wider one. ", "r²SCAN+rVV10": 1.54, "rev-vdW-DF2": 1.56, "optB88-vdW": 1.62}, {"member": "bare Mo(110)", "note": "C₃H₇O* + H₂ → iPrOH + H*. One of its bonds parts where no saddle was located, so its saddle is that of another stage. In r²SCAN+rVV10 its products lie 0.39 eV above that top, which can matter more to its rate. In r²SCAN+rVV10 that rate is 10^-6.4 s⁻¹. Its cell is the wider one. The layer is crowded, in that its weakest molecule gains 0.5 eV less than a lone one in r²SCAN+rVV10. Any one molecule's loss can relieve that, so a fast loss may only thin the layer. ", "r²SCAN+rVV10": 2.01, "rev-vdW-DF2": 1.86, "optB88-vdW": 1.9}, {"member": "bare TiN(100)", "note": "C₃H₇O* + H₂ → iPrOH + H*. In r²SCAN+rVV10 its products lie 1.04 eV above that top, which can matter more to its rate. In r²SCAN+rVV10 that rate is 10^-9.1 s⁻¹. Its cell is the wider one.", "r²SCAN+rVV10": 2.3, "rev-vdW-DF2": 2.06, "optB88-vdW": 2.29}, {"member": "bare W(110)", "note": "C₃H₇O* + H₂ → iPrOH + H*. One of its bonds parts where no saddle was located, so its saddle is that of another stage. In r²SCAN+rVV10 its products lie 0.42 eV above that top, which can matter more to its rate. In r²SCAN+rVV10 that rate is 10^-4.2 s⁻¹. Its cell is the wider one. The layer is crowded, in that its weakest molecule gains 0.8 eV less than a lone one in r²SCAN+rVV10. Any one molecule's loss can relieve that, so a fast loss may only thin the layer. ", "r²SCAN+rVV10": 1.79, "rev-vdW-DF2": 1.63, "optB88-vdW": 1.7}], "agreement": {"margin": 0.05, "all methods": {"on_each_member's_sign": {"agree": 5, "disagree": 0}, "on_each_pair's_order": {"agree": 10, "disagree": 0}}, "rev-vdW-DF2 against r²SCAN+rVV10": {"on_each_member's_sign": {"agree": 5, "disagree": 0}, "on_each_pair's_order": {"agree": 10, "disagree": 0}, "mean_difference": -0.132, "mean_absolute_difference_as_percent_of_the_mean_size": 6.6, "mean_absolute_difference_in_changes_between_members_as_percent_of_their_mean_size": 16.1}, "optB88-vdW against r²SCAN+rVV10": {"on_each_member's_sign": {"agree": 5, "disagree": 0}, "on_each_pair's_order": {"agree": 10, "disagree": 0}, "mean_difference": -0.002, "mean_absolute_difference_as_percent_of_the_mean_size": 3.9, "mean_absolute_difference_in_changes_between_members_as_percent_of_their_mean_size": 18.5}}}]}